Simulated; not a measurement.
{"formula": "Sc6Zr3In", "space_group": "P2_1/m", "property": "plasma frequency and Fermi velocity", "method": {"name": "r²SCAN", "program": "The DFT code and BoltzTraP2 26.3.1", "known_error": "In our tests on 28 metals, its plasma frequencies missed the measured ones by 13% in the median and were mostly too high, most of all in the magnets Fe and FeSn, at 1.7 and 2.6 times the measured."}, "notes": ["BoltzTraP2 interpolated the bands from 328 irreducible k-points. The sums over the Fermi surface are at 300 K, without spin–orbit coupling. The plasma frequency is Drude's, unscreened. All electrons are taken to have one mean free path λ, which isn't calculated. Correlations that make electrons heavier are left out.", "These are the figures of the magnetic order that is given, and can change much with that order."], "caution": "The crystal's structure or ground state is in some doubt; see the notes after the results.", "values": {"plasma_frequency_eV": 1.79, "rms_fermi_velocity_1e5_m_per_s": 1.91, "resistivity_times_mean_free_path_1e-16_ohm_m2": 32.4, "lowest_plasma_frequency_eV": 0.95, "highest_plasma_frequency_eV": 2.72, "resistivity_times_mean_free_path_along_best_axis_1e-16_ohm_m2": 14.9, "resistivity_times_mean_free_path_along_worst_axis_1e-16_ohm_m2": 91.8, "spin_polarisation_of_current_percent": -7}, "structure": {"cell": {"a": 10.174, "b": 3.202, "c": 15.353, "beta": 108.43}, "sites": [["Sc", "2e", 0.0373, 0.25, 0.0983], ["Sc", "2e", 0.1471, 0.25, 0.8006], ["Sc", "2e", 0.4322, 0.25, 0.389], ["Sc", "2e", 0.5584, 0.25, 0.1048], ["Sc", "2e", 0.6669, 0.25, 0.8161], ["Sc", "2e", 0.7484, 0.25, 0.5005], ["Zr", "2e", 0.2565, 0.25, 0.9975], ["Zr", "2e", 0.8547, 0.25, 0.6982], ["Zr", "2e", 0.9665, 0.25, 0.4004], ["In", "2e", 0.3513, 0.25, 0.6927]], "relaxed_in": "r²SCAN", "starting_structure": "a calculated one from the Alexandria database"}, "ground_state": {"method": "r²SCAN", "program": "dft", "energy_above_hull_meV_per_atom": 75, "magnetic_order": "ferromagnetic", "kind_of_order_is_decided_in_this_method": false}, "notes_on_the_results": {"notes": ["The plasma frequency is 2.72 eV along b, 1.14 at 7° from [10−1] and 0.95 at 17° from [101], with a root mean square of 1.79.", "The resistivity times λ is 14.9 × 10⁻¹⁶ Ω m² along b, 68.8 at 12° from [10−1] and 91.8 at 12° from [101], with a harmonic mean of 32.4.", "The mean plasma frequency is 1.22 eV for the majority spin and 1.31 eV for the minority spin, which add in squares. In these sums the two spins have 0.32 and 0.48 states per eV and atom, with root-mean-square velocities of 2.04 and 1.81 × 10⁵ m/s. With one relaxation time, the current's spin polarisation is 7%, in favour of the minority spin.", "The remaining notes are on the crystal's structure and ground state.", "The magnetic order is undecided, since the lowest states are too close to rank with confidence. DFT often gives a metal weak moments that the real one lacks, so this one's may not be real."]}, "run_times": {"this_property": ["r²SCAN single point with band energies, 5 runs (20 atoms, 192 k-points, spin-polarised): from 2.5 min (bands at 55 k-points) to 6.1 min (bands at 320 k-points) on 16 vCPUs (Intel Xeon), summing to 24 min.", "BoltzTraP2, band interpolation and Boltzmann transport, 3 runs (20 atoms, 33 bands): from 4 s (55 irreducible k-points) to 5 s (138 irreducible k-points) on 4 vCPUs (AMD EPYC), summing to 13 s.", "Together these used 6.3 vCPU-hours."]}}